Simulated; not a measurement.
{"formula": "Sc5Ga2Sn2", "space_group": "Cmce", "property": "Bader charges", "method": {"name": "r²SCAN, with Bader's analysis of the density", "program": "our DFT code", "known_error": "In our tests on over 100 crystals, our DFT code's and VASP's mean charges of an element differed by 0.01 e in the median, and by about 0.3 e at most, in perchlorates, where our DFT code's match a calculation with all the electrons."}, "notes": ["A Bader charge is not an oxidation state: in a salt it's usually smaller, and in an alloy it also counts how the atoms share the space.", "Our own script averages the atoms' charges, and gives any maximum of the density on a bond between two like atoms of a non-metal or metalloid to those atoms.", "Electrons between the atoms, as in an electride, count as an atom's unless the density has a maximum there.", "The values leave out spin–orbit coupling."], "values": {"mean_charges_e": {"Sc": 1.47, "Ga": -1.88, "Sn": -1.79}, "mean_basin_volumes_Å3": {"Sc": 12.8, "Ga": 29.7, "Sn": 38.0}}, "structure": {"cell": {"a": 14.505, "b": 7.481, "c": 7.355}, "sites": [["Sc", "4a", 0, 0, 0], ["Sc", "16g", 0.1301, 0.175, 0.3256], ["Ga", "8f", 0, 0.123, 0.624], ["Sn", "8d", 0.212, 0, 0]], "relaxed_in": "r²SCAN", "starting_structure": "a calculated one from the Alexandria database"}, "ground_state": {"method": "r²SCAN", "program": "our DFT code", "energy_above_hull_meV_per_atom": 38, "magnetic_order": "none"}, "run_times": {"this_property": ["Our DFT code, r²SCAN single point with Bader charges (18 atoms, 256 k-points): 34 s on 16 vCPUs (Intel Xeon)."]}}